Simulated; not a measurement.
{"formula": "InSe", "space_group": "Pnnm", "property": "effective masses", "method": {"name": "r²SCAN+rVV10 without spin–orbit coupling or phonons, as the bare bands' conductivity masses, averaged over each edge's carriers at 300 K", "program": "The DFT code and BoltzTraP2 26.3.1", "known_error": "In our tests against HSE06 with spin–orbit coupling, r²SCAN's mean masses were 8% off for the electrons of 12 semiconductors and 13% off for the holes of nine, which were mostly too light."}, "notes": ["A carrier's mass is the harmonic mean over directions.", "The distance to the next band is the least at one k-point, among the states within 0.1 eV of the edge.", "Coordinates of k are in the reciprocal axes of the conventional cell."], "caution": "The crystal's structure or ground state is in some doubt; see the notes after the results.", "structure": {"cell": {"a": 4.604, "b": 11.074, "c": 4.125}, "sites": [["In", "4g", 0.114, 0.1176, 0], ["Se", "4g", 0.016, 0.6497, 0]], "relaxed_in": "r²SCAN+rVV10", "starting_structure": "a calculated one from the Alexandria database"}, "values": {"electron_mass_mₑ": 0.21, "electron_masses_by_direction_mₑ": {"along b": 0.11, "along c": 0.39, "along a": 0.44}, "electron_density_of_states_mass_mₑ": 0.41, "effective_density_of_conduction_states_at_300_K_per_cm3": 6.6e+18, "conduction_bottom_at": "near k = (0, 0.29, 0)", "distance_to_the_next_conduction_band_eV": 0.82, "hole_mass_mₑ": 0.37, "hole_masses_by_direction_mₑ": {"along a": 0.26, "along c": 0.36, "along b": 0.76}, "hole_density_of_states_mass_mₑ": 0.61, "effective_density_of_valence_states_at_300_K_per_cm3": 1.2e+19, "valence_top_at": "near k = (0.38, 0, 0)", "distance_to_the_next_valence_band_eV": 0.52}, "measured": ["Measured on InSe (phase not stated): electron mass 0.143 m_e.", "Measured on InSe (R3m): electron mass 0.141 m_e (in the basal plane).", "Measured on InSe (layered, R3m): electron mass 0.081 m_e (along c, cyclotron resonance).", "Measured on InSe (gamma polytype, rhombohedral, R3m): electron mass 0.138 m_e (in the basal plane, cyclotron mass measurement).", "Measured on InSe (γ, R3m): electron mass 0.081 m_e (along c, cyclotron resonance).", "Measured on InSe (gamma-rhombohedral, R3m): hole mass 0.17 m_e (along c, quoted measured value from earlier work).", "Measured on InSe (hexagonal): hole mass 0.5 m_e (in the basal plane).", "Measured on InSe (γ, R3m): hole mass 0.17 m_e (along c, photoluminescence).", "Measured on InSe (3-layer polytype, R3m): hole mass 0.73 m_e (in the basal plane, photoluminescence of acceptor levels).", "Measured on InSe (γ, R3m): hole mass 0.73 m_e (in the basal plane, photoluminescence)."], "ground_state": {"method": "r²SCAN+rVV10", "program": "dft", "energy_above_hull_meV_per_atom": 16, "magnetic_order": "none"}, "notes_on_the_results": {"notes": ["The remaining notes are on the crystal's structure and ground state.", "The crystal lies 16 meV per atom above another structure of this formula, one from the Materials Project in space group R3m.", "At its size, the gap in r²SCAN+rVV10 is typically 20 to 40% too narrow, by our tests, and can be under half the real one."]}, "run_times": {"this_property": ["r²SCAN+rVV10 single point with band energies, 2 runs (8 atoms, 48 k-points): 7 s (bands at 1 k-point) and 13 s (bands at 54 k-points) on 4 vCPUs (AMD EPYC).", "r²SCAN+rVV10 single point with band energies, 5 runs (8 atoms, 48 k-points): from 9 s (bands at 227 k-points) to 24 s (bands at 250 k-points) on 16 vCPUs (AMD EPYC), summing to 71 s.", "BoltzTraP2, band interpolation and Boltzmann transport (8 atoms, 4 bands, 722 irreducible k-points): 25 s on 4 vCPUs (AMD EPYC).", "Together these used 22 vCPU-minutes."]}}